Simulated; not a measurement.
{"formula": "BaMnMo2O8", "space_group": "R-3", "property": "magnetic ordering temperature, exchange couplings and magnons", "method": {"name": "r²SCAN+U (U = 1.7 eV on Mn and 2.7 eV on Mo) fit to collinear orders' energies, with a classical Monte Carlo", "program": "The DFT code and UppASD 6.0.2", "known_error": "On oxides and fluorides with a U it was mostly too low, and came within a quarter of the measured ordering temperature for 7 of 9 in our first test but only 1 of 11 in a second, where it gave 0.1 to 2 times the measured one, and it was far too high for a ferromagnetic iodide."}, "notes": ["These values belong to the calculated collinear order, which may well not be the real one, and another order would have others.", "The couplings are from the energies of collinear orders, with the relaxed crystal held. 6 runs were made, in cells of up to 24 atoms. The k-meshes have 36 to 49 points.", "The model leaves out anisotropy, which can hold a collinear order against a small gain.", "The Curie–Weiss temperature is much rougher than an ordering temperature, and can have the wrong sign where couplings compete.", "A coupling's neighbours are the number of such pairs that an atom of its first site has, on average.", "With the same couplings, quantum spins S would have mean-field and Curie–Weiss temperatures (S + 1)/S times as large as these classical ones.", "With a U the couplings and magnons may still be too strong. Classical spins order too low, which can hide that in the temperature.", "The remaining notes are on the crystal's structure and ground state.", "In our tests on oxides of divalent Mn or Ni, the gap in r²SCAN with a U was mostly too narrow, by up to 1.8 eV.", "r²SCAN+U can choose the wrong magnetic order, or give one to a crystal that really has none."], "caution": "Some of these results are doubtful; see the notes after them.", "values": {"neel_temperature_K": null, "mean_field_temperature_K": null, "curie_weiss_temperature_K": -16, "model_keeps_the_order": false, "magnon_bandwidth_meV": null, "mean_spins_with_what_they_induce_μB": {"Mn": 5.0}, "chief_couplings": [{"pair": "Mn–Mn", "distance_Å": 5.28, "neighbours": 6, "spins": "67% opposed", "J_meV": -0.68}]}, "structure": {"cell": {"a": 5.277, "c": 22.092}, "sites": [["Ba", "3a", 0, 0, 0], ["Mn", "3b", 0, 0, 0.5], ["Mo", "6c", 0, 0, 0.243], ["O", "6c", 0, 0, 0.3227], ["O", "18f", 0.0015, 0.3263, 0.2228]], "relaxed_in": "r²SCAN+U (U = 1.7 eV on Mn and 2.7 eV on Mo)", "starting_structure": "a calculated one from the Alexandria database"}, "ground_state": {"method": "r²SCAN+U", "program": "dft", "energy_above_hull_meV_per_atom": 81, "magnetic_order": "antiferromagnetic"}, "notes_on_the_results": {"notes": ["They are fitted to E = −Σ J e·e over pairs of unit vectors, so a positive J favours parallel spins. There are 2 couplings, out to 8.0 Å, which take in those of longer bonds. Of the couplings, 1 is too small to tell from none, and taken as none. The fit misses the energies by 0.01 meV per spin, where those energies span 2.7 meV per spin.", "All of one atom's couplings add up to: Mn +1.36 meV. In such a sum each counts as positive where it favours this order. In the model, parallel spins lie 2.7 meV per spin above this order, with the structure held.", "Cooled in UppASD, the model ends in a spiral or canted state, 0.34 meV per spin below this order. That gain is 33.3% of the cooled state's energy. In that state the Mn–Mn pairs at 5.28 Å that are parallel in this order have a mean cosine of −0.50, and the Mn–Mn pairs at 5.28 Å that are opposed in this order have a mean cosine of −0.50.", "In a classical Monte Carlo (UppASD) the cooled state orders at 2.4 K, against 7.9 K in mean field. Since that state isn't the collinear order that was calculated, neither of its temperatures is given as a value. In one direction its order has next to no stiffness, since its layers or chains are hardly coupled or since couplings cancel, and a lone layer or chain of such spins never quite orders. So the Monte Carlo's figure is only an estimate: the temperature at which the order spreads across the finite sample that was simulated, or across one of its layers. Whether and where the real crystal orders would depend on its anisotropy and on quantum fluctuations, which are left out."]}, "run_times": {"this_property": ["r²SCAN+U single point, 6 runs (24 atoms, spin-polarised): from 9 s (49 k-points) to 15 s (36 k-points) on 16 vCPUs (AMD EPYC), summing to 71 s.", "UppASD, classical Heisenberg Monte Carlo temperature scan with the model's ground state (2 spins and 6 couplings per cell, supercells of some thousands of spins): 79 s on 16 vCPUs (AMD EPYC).", "Together these used 40 vCPU-minutes."]}}